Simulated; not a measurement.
{"formula": "Mg2Zr4Ti", "space_group": "Cmmm", "property": "Bader charges", "method": {"name": "r²SCAN, with Bader's analysis of the density", "program": "our DFT code", "known_error": "In our tests on over 100 crystals, our DFT code's and VASP's mean charges of an element differed by 0.01 e in the median, and by about 0.3 e at most, in perchlorates, where our DFT code's match a calculation with all the electrons."}, "notes": ["Sites are numbered by element in the order of the structure's list, and are given only where an element's atoms differ by 0.05 e or more.", "A Bader charge is not an oxidation state: in a salt it's usually smaller, and in an alloy it also counts how the atoms share the space.", "Our own script averages the atoms' charges, and gives any maximum of the density on a bond between two like atoms of a non-metal or metalloid to those atoms.", "Electrons between the atoms, as in an electride, count as an atom's unless the density has a maximum there."], "caution": "The crystal's structure or ground state is in some doubt; see the notes after the results.", "structure": {"cell": {"a": 3.12, "b": 33.15, "c": 3.1}, "sites": [["Mg", "4i", 0, 0.2081, 0], ["Zr", "4i", 0, 0.0643, 0], ["Zr", "4j", 0, 0.3667, 0.5], ["Ti", "2c", 0.5, 0, 0.5]], "relaxed_in": "r²SCAN", "starting_structure": "a calculated one from the Alexandria database"}, "values": {"mean_charges_e": {"Mg": 0.37, "Zr": -0.19, "Ti": 0.01}, "charges_of_unlike_sites_e": {"Zr1": 0.1, "Zr2": -0.48}, "mean_basin_volumes_Å3": {"Mg": 20.1, "Zr": 25.4, "Ti": 18.7}}, "ground_state": {"method": "r²SCAN", "program": "our DFT code", "energy_above_hull_meV_per_atom": 95, "magnetic_order": "antiferromagnetic"}, "notes_on_the_results": {"notes": ["The remaining notes are on the crystal's structure and ground state.", "DFT often gives a metal weak moments that the real one lacks, so this one's may not be real."]}, "run_times": {"this_property": ["Our DFT code, r²SCAN single point with Bader charges (14 atoms, 432 k-points, spin-polarised): 88 s on 16 vCPUs (AMD EPYC)."]}}